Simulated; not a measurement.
{"formula": "Ta3VMn2", "space_group": "P4/mmm", "property": "magnetic moments under pressure", "method": {"name": "r²SCAN, from cells of slightly less and more volume with the shape and atoms relaxed, at 0 K", "program": "dft", "known_error": "In our tests of r²SCAN on three strongly magnetic metals, the net moment's fall with pressure was within 12% of the measured one in two of them, but three times too small in YFe₂, and in 29 crystals whose d ln m/d ln V was 1 or more, another meta-GGA found no magnetic order in half, and typically differed by a factor of two in the rest."}, "notes": ["The values leave out spin–orbit coupling."], "caution": "The crystal's structure or ground state is in some doubt; see the notes after the results.", "values": {"log_moment_slope_with_log_volume": 20.9, "hydrostatic_bulk_modulus_GPa": 215}, "structure": {"cell": {"a": 3.064, "c": 9.363}, "sites": [["Ta", "1a", 0, 0, 0], ["Ta", "2g", 0, 0, 0.3238], ["V", "1d", 0.5, 0.5, 0.5], ["Mn", "2h", 0.5, 0.5, 0.1617]], "relaxed_in": "r²SCAN", "starting_structure": "a calculated one from the Alexandria database"}, "ground_state": {"method": "r²SCAN", "program": "dft", "energy_above_hull_meV_per_atom": 52, "magnetic_order": "antiferromagnetic"}, "notes_on_the_results": {"notes": ["With 2% less and more volume (steps of 0.02 in ln V), and the shape and atoms relaxed, in the same magnetic order, the pressure changes by +4.62 and −3.97 GPa, which is a bulk modulus of 215 GPa. Each 1% of volume changes a by 0.30% and c by 0.39%.", "The integral of the spin density's size, which is 0.14 μB per atom, changes by −36.14% when squeezed and by +47.48% when stretched, so d ln m/d ln V is 20.91.", "The remaining notes are on the crystal's structure and ground state.", "Only some starts reach its moments, and DFT often gives such a metal moments that the real one lacks, so this one's may not be real."]}, "run_times": {"this_property": ["r²SCAN relaxation in a fixed cell, 6 runs (12 atoms, 512 k-points, spin-polarised): from 20 s to 66 s (both of those: 3 steps) on 16 vCPUs, summing to 5.1 min."]}}